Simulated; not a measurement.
{"formula": "Tl8HfMo6O24", "space_group": "C2/m", "property": "refractive index and optical absorption", "method": {"name": "r²SCAN by independent particles, moved to HSE06's gap, without excitons, local fields, phonons or spin–orbit coupling", "program": "dft", "known_error": "In our tests on 54 crystals with direct gaps over 1.2 eV, it missed the refractive index measured below the gap by 3% on average, while Abbe numbers were about a quarter too high, and absorption near the edge was often only half the measured."}, "notes": ["If p, d or f levels of Tl form a band edge, spin–orbit coupling mixes them, which can brighten a weak or forbidden transition, though not one that parity forbids.", "The onsets share the error of HSE06's gap. In our tests on 35 oxides of early transition metals to which it gave over 4 eV, HSE06's gap was always wider than the measured one, mostly an edge of absorption, by 1.0 eV on average.", "Coordinates of k are in the reciprocal axes of the conventional cell.", "The remaining notes are on the crystal's structure and ground state.", "In a wide-gap oxide of Ti, V, Nb, Ta, Mo or W, the gap in r²SCAN is typically 0 to 15% below the measured edge of absorption, by our tests.", "With spin–orbit coupling a gap in r²SCAN is usually too narrow, so it needn't be nearer the real one than the gap without."], "caution": "Some of these results are doubtful; see the notes after them.", "structure": {"cell": {"a": 9.955, "b": 18.965, "c": 7.873, "beta": 108.49}, "sites": [["Tl", "4g", 0, 0.3351, 0], ["Tl", "4i", 0.2203, 0, 0.1485], ["Tl", "8j", 0.1898, 0.3238, 0.6071], ["Hf", "2c", 0, 0, 0.5], ["Mo", "4i", 0.3895, 0, 0.7152], ["Mo", "8j", 0.1021, 0.157, 0.795], ["O", "4i", 0.2176, 0, 0.5373], ["O", "4i", 0.3501, 0, 0.9164], ["O", "8j", 0.0096, 0.4256, 0.2979], ["O", "8j", 0.0139, 0.229, 0.2644], ["O", "8j", 0.0141, 0.0757, 0.6939], ["O", "8j", 0.1747, 0.1475, 0.0284], ["O", "8j", 0.2399, 0.1751, 0.7086]], "relaxed_in": "r²SCAN", "starting_structure": "a calculated one from the Materials Project"}, "values": {"refractive_index_at_long_wavelengths": 2.1, "electronic_permittivity": 4.41, "refractive_index_at_589_nm": 2.17, "refractive_index_at_589_nm_by_polarisation": {"at 45° from c": 2.15, "along b": 2.17, "at 26° from a": 2.18}, "birefringence_at_long_wavelengths": 0.027, "birefringence_at_589_nm": 0.03, "abbe_number": 23, "onset_of_direct_absorption_at_1_per_μm_eV": 4.5, "onset_above_band_gap_eV": 0.09, "onset_of_direct_absorption_at_10_per_μm_eV": 4.6, "direct_absorption_at_589_nm_per_μm": 0, "efficiency_of_an_ideal_solar_cell_0.5_μm_thick_by_direct_absorption_percent": 0.0}, "ground_state": {"method": "r²SCAN", "program": "dft", "energy_above_hull_meV_per_atom": 0, "magnetic_order": "none"}, "notes_on_the_results": {"notes": ["Every transition is moved up by 0.73 eV, which makes the least direct gap 4.41 eV, as in HSE06. That is also its band gap.", "The transition across r²SCAN's least direct gap, at the zone-boundary point k = (0, 1, 0.5), is forbidden or nearly so: its Kane energy 2|p|²/m is under 0.01 eV. The first transition at that point whose mean Kane energy is 1 eV or more lies 0.46 eV higher.", "The polarisations' onsets lie close together: their spread, from where one reaches 1 per μm to where all do, is 0.07 eV.", "Up to 11 eV, the mean ε₂, smoothed by 0.1 eV, has peaks of 7.2 at 6.1 eV and 6.4 at 8.1 eV.", "Spin–orbit coupling, which is left out, narrows the least direct gap by 0.14 eV, and may move the onsets by as much.", "The remaining notes are on the crystal's structure and ground state.", "The ground state's band edges weren't searched for again with spin–orbit coupling, so its gap with that may be too wide."]}, "run_times": {"this_property": ["HSE06 single point with band energies (39 atoms, 12 k-points, bands at 3 k-points): 29 s on 32 vCPUs (AMD EPYC).", "r²SCAN single point with independent-particle optics (39 atoms, 24 k-points, 353 bands, k·p interpolation between the k-points): 2.1 min on 16 vCPUs (AMD EPYC).", "r²SCAN single point with independent-particle optics (39 atoms, 24 k-points, 1 k-point for the optics, 110 empty bands): 32 s on 16 vCPUs (AMD EPYC).", "Together these used 58 vCPU-minutes."]}}